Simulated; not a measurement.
{"formula": "PtS2", "space_group": "R-3m", "property": "point defect", "of": {"defect": "Cr on Pt's site"}, "method": {"name": "r²SCAN+rVV10 supercell at one k-point, searched from several starting structures in PBEsol, corrected for its size, and set against HSE06's band edges", "program": "VASP 6.6.1, with our DFT code for the band edges and the permittivity, and pydefect 0.10.1 for the correction", "known_error": "Twenty-nine levels of Ti to Cu, nearly all in tetrahedral semiconductors, were 0.2 eV from measured ones on average, but both in gaps of over 3.5 eV were 0.8 too high; formation energies were 0.5 eV off for Schottky and Frenkel pairs, nearly all in halides, and a like calculation of neutral oxygen vacancies was 0.8 eV off."}, "notes": ["Charges from +2 to −2 were calculated, in a supercell of 48 atoms whose images lie 10.2 Å apart. There, at one mean-value k-point, away from Γ, VASP relaxed 29 defect structures with PBEsol, and then, with r²SCAN+rVV10, the best at each charge that the defect held. A relaxation stops, often at its first step in the second functional, once it is predicted to gain under 4 meV more in the first or 8 meV in the second, and that gain is counted. One that runs out of steps may have up to 50 meV left. The size correction (after Kumagai and Oba) uses a static permittivity of 4.1 to 13.3 by axis.", "Where Cr has a partly filled d or f shell, its levels are less sure, since r²SCAN misplaces such a shell. This method has missed carriers that trap themselves on low-spin Co in its oxides, so it may miss one on Pt here, and a level near a band edge may in truth be deeper.", "The remaining notes are on the crystal's structure and ground state.", "The gap in r²SCAN+rVV10 is typically 20 to 30% too narrow, by our tests."], "caution": "Some of these results are doubtful; see the notes after them.", "values": {"host_band_gap_eV": 2.07, "stable_charges": [1, -1], "further_charges_may_be_stable": true, "transition_levels": [{"charges": "+1/-1", "above_valence_band_eV": null, "below_conduction_band_eV": null}], "formation_energy_with_fermi_level_at_valence_band_top_eV": {"+2": 1.61, "+1": null, "0": 1.34, "-1": 1.6}, "formation_energy_with_fermi_level_in_mid_gap_eV": 0.57, "growth_for_these_energies": {"favours_the_defect": "most", "chemical_potentials_from_elements_at_0_K_eV": {"Cr": -2.65, "Pt": -1.22}, "in_equilibrium_with": ["elemental S", "solid Cr₂S₃ from the Materials Project"]}, "unpaired_electrons": {"+1": 1, "-1": 3}}, "structure": {"cell": {"a": 3.523, "c": 18.561}, "sites": [["Pt", "3a", 0, 0, 0], ["S", "6c", 0, 0, 0.4005]], "relaxed_in": "r²SCAN+rVV10", "starting_structure": "a calculated one from the Alexandria database"}, "ground_state": {"method": "r²SCAN+rVV10", "program": "our DFT code", "energy_above_hull_meV_per_atom": 38, "magnetic_order": "none"}, "notes_on_the_results": {"notes": ["Aligned by the mean electrostatic potential, HSE06's valence-band top lies 0.30 eV below r²SCAN+rVV10's, and its conduction-band bottom 0.28 eV above r²SCAN+rVV10's, whose gap is 1.49 eV with the supercell's settings. These values leave out spin–orbit coupling, which widens the ground state's gap by 0.03 eV. Unless it is said below, a deep level stays put while those edges move, so its depth changes by that edge's shift.", "At a charge of +1 the hole has a wide orbital made of the band's own states, so that hole's energy is counted from the valence-band top, and moves with it from r²SCAN to HSE06.", "At a charge of +1, with one unpaired electron and 65% of the atoms' spin on one Cr, it has 6 S at 2.29 to 2.54 Å, where Pt had 6 S at 2.39 Å, and lies 0.3 Å off the site. At a charge of −1, with three unpaired electrons and 85% of the atoms' spin on one Cr, it has 6 S at 2.40 Å, where Pt had 6 S at 2.39 Å.", "At a charge of +2 it or the atoms near it can rearrange, but the best such structure that was found misses being stable by 0.53 eV where it comes nearest: it has 6 S at 2.19 to 2.57 Å, where Pt had 6 S at 2.39 Å, and lies 0.5 Å off the site.", "At a charge of +1 the defect can capture an electron from the conduction-band bottom, which frees 1.81 eV. Its luminescence isn't settled, since its level (+1/0) turns on whether one of its orbitals moves with a band edge, which is in doubt, so these numbers are only for information. The atoms then move, by 2.3 amu^½ Å in mass-weighted distance, and give 0.08 eV to phonons, so the emission peaks at 1.73 eV. They relax too little within the cell for the phonons' energy to be told from noise, but by a classical estimate the band is 0.15 eV wide at half its height at 300 K. As it came, that energy is 30 meV, for a Huang–Rhys factor of 2.7, which is only for information. The two states' parabolas cross 9.1 eV up, which is the classical barrier to capture without light. Any error in HSE06's gap passes into these energies. This capture is at the level (+1/0), 0.26 eV above the valence-band top and 1.81 eV below the conduction-band bottom. That isn't among the levels above, since the state at a charge of 0 misses being stable by 0.00 eV where it comes nearest. In that state, with two unpaired electrons and 78% of the atoms' spin on one Cr, it has 6 S at 2.36 to 2.41 Å, where Pt had 6 S at 2.39 Å.", "These numbers aren't settled, and are only for information. With the Fermi level at the valence-band top, the formation energy came out at 1.08 eV at a charge of +1. Counted from the valence-band top, the runs put the level (+1/−1) at 0.26 eV.", "With the Fermi level at the valence-band top, the formation energy is 6.14 eV at a charge of −2. By these runs that charge is never stable, and in a larger cell the defect may not keep it.", "With the Fermi level less than 0.47 eV below the conduction-band bottom its energy is below zero, so it would form until it had pushed the Fermi level back.", "The energy at a charge of +1 and the levels beside it aren't settled, since they turn on whether one of its orbitals shifts with a band edge from r²SCAN to HSE06. Only the nearest neighbours are listed, so longer bonds may be left out.", "The remaining notes are on the crystal's structure and ground state.", "The crystal lies 38 meV per atom above another structure of this formula, a measured one (COD 1541044) in space group P-3m1."]}, "run_times": {"this_property": ["Our DFT code, r²SCAN single point, 2 runs (3 atoms): 3 s (196 k-points) and 5 s (578 k-points) on 4 vCPUs (AMD EPYC).", "Our DFT code, r²SCAN single point with band energies, 3 runs (3 atoms, 196 k-points): from 3 s (bands at 100 k-points) to 5 s (bands at 70 k-points) on 4 vCPUs (AMD EPYC), summing to 11 s.", "Our DFT code, HSE06 single point with band energies (3 atoms, 196 k-points, bands at 6 k-points): 31 s on 16 vCPUs (AMD EPYC).", "Our DFT code, r²SCAN single point with band energies (3 atoms, 256 k-points, bands at 4 k-points): 5 s on 4 vCPUs (AMD EPYC).", "Our DFT code, r²SCAN DFPT Γ-point phonons, permittivity and Born charges with their ground state (3 atoms, 256 k-points, further k-points of its own for the field's response): 29 s on 4 vCPUs (AMD EPYC).", "pydefect, finite-size charge corrections, 29 runs: 2 to 3 s each on 4 vCPUs, summing to 73 s.", "Its runs, timed or not, include those on the perfect crystal, and any on an element, but not those behind its hull of competing phases."]}}